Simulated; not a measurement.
{"formula": "Th5PSe4", "space_group": "I4/mmm", "property": "plasma frequency and Fermi velocity", "method": {"name": "r²SCAN+rVV10", "program": "The DFT code and BoltzTraP2 26.3.1", "known_error": "In our tests on 28 metals, its plasma frequencies missed the measured ones by 13% in the median and were mostly too high, most of all in the magnets Fe and FeSn, at 1.7 and 2.6 times the measured."}, "notes": ["BoltzTraP2 interpolated the bands from 11760 irreducible k-points. The sums over the Fermi surface are at 300 K, without spin–orbit coupling. The plasma frequency is Drude's, unscreened. All electrons are taken to have one mean free path λ, which isn't calculated. Correlations that make electrons heavier are left out."], "values": {"plasma_frequency_eV": 5.01, "rms_fermi_velocity_1e5_m_per_s": 6.14, "resistivity_times_mean_free_path_1e-16_ohm_m2": 12.7, "lowest_plasma_frequency_eV": 4.85, "highest_plasma_frequency_eV": 5.09, "resistivity_times_mean_free_path_along_best_axis_1e-16_ohm_m2": 12.1, "resistivity_times_mean_free_path_along_worst_axis_1e-16_ohm_m2": 14.2}, "structure": {"cell": {"a": 4.176, "c": 29.547}, "sites": [["Th", "2a", 0, 0, 0], ["Th", "4e", 0, 0, 0.2014], ["Th", "4e", 0, 0, 0.4035], ["P", "2b", 0, 0, 0.5], ["Se", "4e", 0, 0, 0.1006], ["Se", "4e", 0, 0, 0.3018]], "relaxed_in": "r²SCAN+rVV10", "starting_structure": "a calculated one from the Alexandria database"}, "ground_state": {"method": "r²SCAN+rVV10", "program": "dft", "energy_above_hull_meV_per_atom": 18, "magnetic_order": "none"}, "notes_on_the_results": {"notes": ["The plasma frequency is 5.09 eV in the ab plane and 4.85 along c, with a root mean square of 5.01. On their own k-mesh, these sums have 0.66 states per eV and atom at the Fermi level.", "The resistivity times λ is 12.1 × 10⁻¹⁶ Ω m² in the ab plane and 14.2 along c, with a harmonic mean of 12.7."]}, "run_times": {"this_property": ["r²SCAN+rVV10 single point with band energies, 22 runs (10 atoms, 200 k-points): from 11 s (bands at 40 k-points) to 1.8 min (bands at 1,470 k-points) on 16 vCPUs (Intel Xeon), summing to 19 min.", "BoltzTraP2, band interpolation and Boltzmann transport, 5 runs (10 atoms, 9 bands): from 6 s (40 irreducible k-points) to 18 s (1,380 irreducible k-points) on 4 vCPUs (AMD EPYC), summing to 50 s.", "BoltzTraP2, band interpolation and Boltzmann transport, 2 runs (10 atoms, 9 bands): 71 s (3,927 irreducible k-points) and 12 min (11,760 irreducible k-points) on 32 vCPUs (Intel Xeon).", "Together these used 12 vCPU-hours."]}}